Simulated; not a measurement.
{"formula": "AgCu2SbSe4", "space_group": "I-42m", "property": "plasma frequency and Fermi velocity", "method": {"name": "r²SCAN", "program": "The DFT code and BoltzTraP2 26.3.1", "known_error": "In our tests on 28 metals, its plasma frequencies missed the measured ones by 13% in the median and were mostly too high, most of all in the magnets Fe and FeSn, at 1.7 and 2.6 times the measured."}, "notes": ["BoltzTraP2 interpolated the bands from 1724 irreducible k-points. The sums over the Fermi surface are at 300 K, without spin–orbit coupling. The plasma frequency is Drude's, unscreened. All electrons are taken to have one mean free path λ, which isn't calculated. Correlations that make electrons heavier are left out.", "The remaining notes are on the crystal's structure and ground state.", "r²SCAN puts Cu's and Ag's filled d levels too high, so such a compound's gap is typically 0.6 to 1.1 eV too narrow, and can close."], "caution": "Some of these results are doubtful; see the notes after them.", "structure": {"cell": {"a": 5.849, "c": 11.297}, "sites": [["Ag", "2a", 0, 0, 0], ["Cu", "4d", 0, 0.5, 0.25], ["Sb", "2b", 0, 0, 0.5], ["Se", "8i", 0.245, 0.245, 0.3594]], "relaxed_in": "r²SCAN", "starting_structure": "a calculated one from the Alexandria database"}, "values": {"plasma_frequency_eV": 0.43, "rms_fermi_velocity_1e5_m_per_s": 2.08, "resistivity_times_mean_free_path_1e-16_ohm_m2": 580, "lowest_plasma_frequency_eV": 0.41, "highest_plasma_frequency_eV": 0.45, "resistivity_times_mean_free_path_along_best_axis_1e-16_ohm_m2": 555, "resistivity_times_mean_free_path_along_worst_axis_1e-16_ohm_m2": 637}, "ground_state": {"method": "r²SCAN", "program": "dft", "energy_above_hull_meV_per_atom": 15, "magnetic_order": "none"}, "notes_on_the_results": {"notes": ["The plasma frequency is 0.45 eV in the ab plane and 0.41 along c, with a root mean square of 0.43. On their own k-mesh, these sums have 0.040 states per eV and atom at the Fermi level.", "The resistivity times λ is 555 × 10⁻¹⁶ Ω m² in the ab plane and 637 along c, with a harmonic mean of 580.", "In this method it has few carriers, whose number rests on a slight overlap of the bands, so these figures are only rough."]}, "run_times": {"this_property": ["r²SCAN single point with band energies, 2 runs (8 atoms, 245 k-points): 19 s (bands at 46 k-points) and 19 s (bands at 105 k-points) on 4 vCPUs (AMD EPYC).", "r²SCAN single point with band energies, 8 runs (8 atoms, 245 k-points): from 22 s (bands at 320 k-points) to 39 s (bands at 862 k-points) on 16 vCPUs, summing to 3.8 min.", "BoltzTraP2, band interpolation and Boltzmann transport, 5 runs (8 atoms, 4 bands): from 4 s (46 irreducible k-points) to 17 s (1,724 irreducible k-points) on 4 vCPUs (AMD EPYC), summing to 36 s.", "Together these used 66 vCPU-minutes."]}}